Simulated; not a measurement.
{"formula": "MgTiO3", "space_group": "Pnma", "property": "spin–orbit splittings at the band edges", "method": {"name": "r²SCAN with spin–orbit coupling", "program": "dft", "known_error": "In our tests on 11 semiconductors with no atom heavier than tellurium, r²SCAN's split-off energies were typically 5% under the measured ones (in Carrier and Wei, arXiv:cond-mat/0403409), while its gaps are usually too narrow, and its spin splittings have had only one test against measurement (Sakano et al., arXiv:1205.3005)."}, "notes": ["The bands, and so the gap, were made self-consistent with spin–orbit coupling, with no atom moved.", "The crystal has an inversion, which with time reversal keeps every level twofold, so no band's spins are split.", "The remaining notes are on the crystal's structure and ground state.", "The gap in r²SCAN is typically 20 to 30% too narrow, by our tests."], "caution": "The crystal's structure or ground state is in some doubt; see the notes after the results.", "structure": {"cell": {"a": 5.272, "b": 7.402, "c": 5.039}, "sites": [["Mg", "4c", 0.0586, 0.25, 0.4874], ["Ti", "4a", 0, 0, 0], ["O", "4c", 0.4437, 0.25, 0.6256], ["O", "8d", 0.1887, 0.5663, 0.6837]], "relaxed_in": "r²SCAN", "starting_structure": "a calculated one from the Alexandria database"}, "values": {"r²SCAN_gap_without_the_coupling_eV": 2.87, "r²SCAN_gap_with_the_coupling_eV": 2.87, "valence_top_at": "Γ", "conduction_bottom_at": "Γ", "valence_spin_splitting_meV": 0, "valence_spin_splitting_coefficient_α_eV_Å": 0, "conduction_spin_splitting_meV": 0, "conduction_spin_splitting_coefficient_α_eV_Å": 0}, "measured": ["Measured on MgTiO3 (R-3): band gap 3.7 eV (298 K)."], "ground_state": {"method": "r²SCAN", "program": "dft", "energy_above_hull_meV_per_atom": 81, "magnetic_order": "none"}, "notes_on_the_results": {"notes": ["Without the coupling, neither edge is a threefold level that lies clear of the other bands, so no split-off energy is given.", "The remaining notes are on the crystal's structure and ground state.", "The crystal lies 81 meV per atom above another structure of this formula, a measured one (COD 9003758) in space group R-3."]}, "run_times": {"this_property": ["r²SCAN+SOC single point with band energies (20 atoms, 75 k-points, with a search for the band edges over many further k-points): 12 s on 16 vCPUs (AMD EPYC)."]}}